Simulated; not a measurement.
{"about": "The threshold displacement energy is the least kinetic energy that one atom of a crystal has to be given for a defect to be left behind. It decides which ions and electrons damage the crystal in plasma etching, ion implantation and electron microscopy, and it depends strongly on the direction of the kick.", "case": "N, bonded to 3 B, in BN (hexagonal BN structure), kicked in one direction (about 3° off [0 0 0 1], 88° from pointing at a bonded neighbour)", "series": ["Displacing N, bonded to 3 B, in BN (hexagonal BN structure), as the kick's direction (indexed in hexagonal axes) changes", "Displacing an atom X, bonded to 3 A, in crystals AX of the hexagonal BN structure, with the kick's direction fixed (about 3° off [0 0 0 1], 88° from pointing at a bonded neighbour), as the crystal changes"], "method": "Born–Oppenheimer molecular dynamics in r²SCAN, in VASP (plane waves to 400 eV, the PAW files B_GW, N_GW_new, the Γ point alone, no spin, and Gaussian smearing of 0.1 eV), in a cell of 192 atoms at the lattice constants of r²SCAN+rVV10. One atom of the relaxed crystal is given the kick, and our own velocity Verlet integrator moves the atoms on VASP's forces. Friction on the half of the atoms that lie farthest from the kick stands in for the rest of the crystal. A trajectory ends once every atom is back on a site of its own element, though not necessarily its first one, or once the damage has stopped changing. What is left is then relaxed, and counts as damage if an atom is still out of place and the cell lies over 0.5 eV above the perfect one. The kick is raised in strides of 20%, or more while no atom gets far, and the first stride that leaves damage is halved. Where an atom first went over 1.8 bonds and came back, at under two thirds of the threshold, the kicks 9.5% on either side are tried too. This is the bulk crystal, in which the next layer stops an atom that would leave a monolayer.", "limits": "The nuclei are classical and start at rest, with no thermal or zero-point motion, which would blur the threshold. The electrons stay in their lowest state without spin, so excited states and doping play no part. The cell as a whole is neutral, though a vacancy and an interstitial in it can take opposite charges. Damage counts as lasting if it's still there at the end, however small the barrier to its healing, so much of it may not survive at room temperature. A stronger kick doesn't always leave more damage, and a narrow window of damage can be missed between the kicks that were tried, or below them.", "tests_of_the_method": "The cell's size, the friction and the rules for ending a trajectory were tested without DFT, on 180 thresholds in eight classical models of Si, diamond, SiC, GaN, CdTe, quartz and MgO, against longer runs in cells of about 4,000 atoms with no friction, and with the damage relaxed in both. Of the thresholds for any damage, 60% were the same and 86% within 20%, but 8% differed by over a factor of 1.5, and those for a vacancy and an interstitial did about as well. In the same models a search in steps of 9.5% found a lower window of damage in a tenth of the cases, a median 30% lower. The PAW files' errors at short range are from two free atoms' energy in r²SCAN, in VASP at 400 eV, less that with all electrons, in PySCF. Of 24 relaxed vacancy–interstitial pairs that were drawn at random (in Al2O3, AlN, GaAs, Ge, MgO, Si3N4, SiC, SiGe, SiO2), and run for 0.5 ps at about 250 K, 24 lasted. ", "lab_check": "In crystals of this sort these thresholds haven't been checked against measurements. In oxides, the same method's least thresholds for O came out 60% and 72% under two measured ones.", "crystal_in_r²SCAN": {"name": "BN (hexagonal BN structure)", "axes_in_which_directions_are_indexed_Å": {"a": [2.498, 0.0, 0.0], "b": [-1.249, 2.164, 0.0], "c": [0.0, 0.0, 6.498]}, "volume_per_atom_Å³": 8.78, "masses_Da": {"B": 10.81, "N": 14.01}, "shortest_distance_between_the_supercell's_images_Å": 13.0, "the_struck_atom's_bonds_Å": {"B": [1.44, 1.44, 1.44]}, "note": "The cell, and so its axes and volume, are r²SCAN+rVV10's.", "the_struck_atom's_Bader_charge": -2.21, "mean_Bader_charges": {"B": 2.21, "N": -2.22}}, "direction": {"name": "about 3° off [0 0 0 1], 88° from pointing at a bonded neighbour", "unit_vector": [-0.05, 0.016, 0.999], "atoms_near_its_line": [{"element": "B", "ahead_Å": 3.24, "aside_Å": 0.17}, {"element": "N", "ahead_Å": 3.27, "aside_Å": 1.4}, {"element": "N", "ahead_Å": 3.3, "aside_Å": 1.33}]}, "threshold_displacement_energy_in_r²SCAN": {"for_any_lasting_damage": {"eV": 31.1, "between_eV": [29.7, 32.6]}, "for_a_vacancy_and_an_interstitial": {"eV": 31.1, "between_eV": [29.7, 32.6]}, "about": "Each is the middle of the two kicks that it lies between. The second needs an empty site: one that is left over when as many sites as possible are each given an atom of their own, within 0.8 of their shortest bond, or 0.65 for an atom of another element that has a nearer site. The second is usually sought up to three times the first, or 153 eV. The first also counts switched bonds and swapped atoms, if they cost over 0.5 eV. Either counts damage among any of the crystal's elements, and not only the struck one."}, "kicks_tried_in_r²SCAN": [{"kick_eV": 11.9, "outcome": "no damage: the crystal healed", "farthest_move_of_the_struck_atom_Å": 1.55, "most_kinetic_energy_of_another_atom_eV": 1.1, "fs": 58, "steps": 34, "drift_in_energy_as_percent_of_the_kick": 1.0}, {"kick_eV": 14.3, "outcome": "no damage: the crystal healed", "farthest_move_of_the_struck_atom_Å": 1.7, "most_kinetic_energy_of_another_atom_eV": 1.3, "fs": 82, "steps": 47, "drift_in_energy_as_percent_of_the_kick": 1.2}, {"kick_eV": 17.2, "outcome": "no damage: the crystal healed", "farthest_move_of_the_struck_atom_Å": 1.85, "most_kinetic_energy_of_another_atom_eV": 1.9, "fs": 140, "steps": 82, "drift_in_energy_as_percent_of_the_kick": 1.5}, {"kick_eV": 20.6, "outcome": "no damage: the crystal healed", "farthest_move_of_the_struck_atom_Å": 2.03, "most_kinetic_energy_of_another_atom_eV": 1.7, "fs": 94, "steps": 64, "drift_in_energy_as_percent_of_the_kick": -0.5}, {"kick_eV": 24.8, "outcome": "no damage: the crystal healed", "farthest_move_of_the_struck_atom_Å": 2.8, "most_kinetic_energy_of_another_atom_eV": 4.1, "fs": 181, "steps": 96, "drift_in_energy_as_percent_of_the_kick": -0.4}, {"kick_eV": 29.7, "outcome": "no damage: the crystal healed", "farthest_move_of_the_struck_atom_Å": 2.98, "most_kinetic_energy_of_another_atom_eV": 7.7, "fs": 192, "steps": 113, "drift_in_energy_as_percent_of_the_kick": -0.2}, {"kick_eV": 32.6, "outcome": "damage (empty sites: 1 N; atoms between sites or sharing one: 2 N)", "farthest_move_of_the_struck_atom_Å": 3.03, "most_kinetic_energy_of_another_atom_eV": 10.0, "stored_energy_eV": 10.12, "fs": 272, "steps": 140, "drift_in_energy_as_percent_of_the_kick": -0.4}, {"kick_eV": 35.7, "outcome": "damage (empty sites: 1 N; atoms between sites or sharing one: 2 N)", "farthest_move_of_the_struck_atom_Å": 3.1, "most_kinetic_energy_of_another_atom_eV": 12.4, "stored_energy_eV": 10.13, "fs": 311, "steps": 176, "drift_in_energy_as_percent_of_the_kick": 0.3}], "course_of_the_weakest_damaging_kick_in_r²SCAN": {"kick_eV": 32.6, "columns": ["fs", "the struck atom's distance from its site, Å", "its kinetic energy, eV", "the cell's potential energy, eV"], "rows": [[2.65, 0.56, 31.02, 1.56], [3.72, 0.78, 29.42, 3.09], [5.36, 1.1, 26.22, 6.06], [7.66, 1.51, 21.21, 10.48], [11.57, 2.11, 12.11, 18.82], [17.4, 2.38, 2.04, 18.06], [25.64, 2.33, 3.93, 19.91], [39.73, 2.58, 3.93, 20.88], [58.74, 2.97, 0.18, 23.01], [87.69, 2.76, 1.24, 20.46], [132.08, 2.31, 0.5, 18.94], [195.69, 2.69, 0.05, 17.93]], "highest_potential_energy": {"eV": 23.85, "as_percent_of_the_kick": 73, "fs": 13.1, "the_struck_atom's_distance_from_its_site_Å": 2.27}, "most_kinetic_energy_of_another_atom": {"element": "B", "eV": 10.02, "fs": 16.6}, "closest_approaches_Å": {"B–B": 1.97, "B–N": 1.01, "N–N": 1.52}, "error_of_the_PAW_files_for_two_free_atoms_that_close_as_percent_of_the_kick": {"B–N": -0.2, "N–N": 0.1}}, "what_it_leaves_in_r²SCAN": {"kick_eV": 32.6, "the_struck_atom_ends": "sharing a site of N with an atom of N, 2.6 Å from its start", "empty_sites": [{"element": "N", "from_the_struck_atom's_site_Å": 0.0}], "atoms_out_of_place": 2, "those_atoms": [{"atom": "the struck N (number 2)", "moved_Å": 2.61, "nearest_site": "N", "from_that_site_Å": 0.61, "from_the_nearest_empty_site_or_its_periodic_image_Å": 2.61, "shares_that_site_with_number": 162, "neighbours_Å": [["B", 1.49], ["B", 1.51], ["B", 1.56], ["N", 1.65]]}, {"atom": "another N (number 162)", "moved_Å": 1.05, "nearest_site": "N", "from_that_site_Å": 1.05, "from_the_nearest_empty_site_or_its_periodic_image_Å": 2.44, "shares_that_site_with_number": 2, "neighbours_Å": [["B", 1.43], ["B", 1.56], ["N", 1.65]]}], "atoms_that_took_a_like_atom's_site": 0, "stored_energy_eV": 10.12, "stored_as_percent_of_the_kick": 31}, "energies_by_method": {"about": "Single points in VASP, without spin, on the r²SCAN structures from the kick of 32.6 eV, each less the perfect cell's energy in the same method. They show how far the methods agree on the energies behind the threshold, and aren't thresholds themselves.", "potential_energy_of_its_highest_frame": {"r²SCAN": {"eV": 23.85}, "PBEsol": {"eV": 22.81, "percent_over_r²SCAN": -4.3}, "RPBE": {"eV": 23.12, "percent_over_r²SCAN": -3.0}, "HSE06": {"eV": 24.16, "percent_over_r²SCAN": 1.3}, "with_other_settings": {"r²SCAN on four k-points": {"eV": 23.85, "percent_over_r²SCAN": 0.0}, "r²SCAN at 900 eV, with the PAW files B_h_GW, N_h_GW": {"eV": 23.85, "percent_over_r²SCAN": 0.0}}, "the_methods_agree_on_its_sign": true}, "energy_stored_in_the_relaxed_damage": {"r²SCAN": {"eV": 10.12}, "PBEsol": {"eV": 9.54, "percent_over_r²SCAN": -5.8}, "RPBE": {"eV": 9.55, "percent_over_r²SCAN": -5.7}, "HSE06": {"eV": 10.34, "percent_over_r²SCAN": 2.1}, "with_other_settings": {"r²SCAN on four k-points": {"eV": 10.16, "percent_over_r²SCAN": 0.3}, "r²SCAN at 900 eV, with the PAW files B_h_GW, N_h_GW": {"eV": 10.15, "percent_over_r²SCAN": 0.2}}, "the_methods_agree_on_its_sign": true}, "spin": "In r²SCAN, a start from parallel moments on the atoms around the damage finds no lower state with spin."}, "projectiles_from_r²SCAN's_threshold_for_any_damage": {"about": "The least energy with which each could hand a free atom of this element 31.1 eV, in one head-on collision. These aren't a real ion's thresholds: it loses energy on its way in and pushes on several atoms at once, but in a compound can hand on more by way of another element's atom.", "ions_eV": {"H": 124.0, "He": 45.0, "B": 31.6, "F": 31.8, "Ar": 40.5, "As": 58.6, "Xe": 89.3}, "electron_keV": 170.0}, "structures": {"about": "Lengths are in Å, positions are Cartesian, and atoms are counted from 0.", "primitive_cell": {"symbols": ["B", "B", "N", "N"], "cell": [[2.4985, 0.0, 0.0], [-1.2492, 2.1637, 0.0], [0.0, 0.0, 6.4979]], "positions": [[0.0, 1.4425, 1.6245], [1.2492, 0.7212, 4.8734], [0.0, 1.4425, 4.8734], [1.2492, 0.7212, 1.6245]]}, "struck_atom_of_the_primitive_cell": 2, "supercell_in_primitive_vectors": [[0, 0, 2], [5, 4, 1], [-1, 4, 1]], "struck_atom_of_the_supercell": {"number": 2, "starts_at": [0.0, 1.442, 4.873]}, "supercell_after_the_kick_of_32.6_eV": {"symbols": ["B", "B", "N", "N", "B", "B", "N", "N", "B", "B", "N", "N", "B", "B", "N", "N", "B", "B", "N", "N", "B", "B", "N", "N", "B", "B", "N", "N", "B", "B", "N", "N", "B", "B", "N", "N", "B", "B", "N", "N", "B", "B", "N", "N", "B", "B", "N", "N", "B", "B", "N", "N", "B", "B", "N", "N", "B", "B", "N", "N", "B", "B", "N", "N", "B", "B", "N", "N", "B", "B", "N", "N", "B", "B", "N", "N", "B", "B", "N", "N", "B", "B", "N", "N", "B", "B", "N", "N", "B", "B", "N", "N", "B", "B", "N", "N", "B", "B", "N", "N", "B", "B", "N", "N", "B", "B", "N", "N", "B", "B", "N", "N", "B", "B", "N", "N", "B", "B", "N", "N", "B", "B", "N", "N", "B", "B", "N", "N", "B", "B", "N", "N", "B", "B", "N", "N", "B", "B", "N", "N", "B", "B", "N", "N", "B", "B", "N", "N", "B", "B", "N", "N", "B", "B", "N", "N", "B", "B", "N", "N", "B", "B", "N", "N", "B", "B", "N", "N", "B", "B", "N", "N", "B", "B", "N", "N", "B", "B", "N", "N", "B", "B", "N", "N", "B", "B", "N", "N", "B", "B", "N", "N"], "cell": [[0.0, 0.0, 12.9958], [7.4954, 8.6549, 6.4979], [-7.4954, 8.6549, 6.4979]], "positions": [[0.0, 1.44, 1.51], [1.2, 0.83, 4.91], [-2.54, 1.4, 5.48], [1.25, 0.72, 1.55], [0.0, 1.44, 8.17], [1.26, 0.7, 11.34], [0.01, 1.43, 11.33], [1.25, 0.72, 8.15], [-1.25, 3.61, 8.17], [0.0, 2.87, 11.34], [-1.25, 3.6, 11.34], [0.0, 2.89, 8.17], [-1.25, 3.61, 14.51], [0.09, 2.81, 17.96], [-1.15, 3.52, 17.98], [0.0, 2.88, 14.54], [-2.5, 5.77, 8.15], [-1.26, 5.05, 11.35], [-2.51, 5.78, 11.36], [-1.25, 5.05, 8.16], [-2.5, 5.77, 14.57], [-1.2, 4.98, 17.94], [-2.45, 5.72, 17.88], [-1.25, 5.05, 14.56], [-3.75, 7.93, 8.11], [-2.51, 7.22, 11.37], [-3.77, 7.95, 11.37], [-2.5, 7.21, 8.13], [-3.75, 7.93, 14.61], [-2.47, 7.17, 17.88], [-3.72, 7.9, 17.86], [-2.5, 7.21, 14.6], [-5.0, 10.1, 8.09], [-3.76, 9.38, 11.39], [-5.01, 10.12, 11.41], [-3.75, 9.38, 8.11], [-5.0, 10.1, 14.64], [-3.73, 9.35, 17.86], [-4.98, 10.08, 17.85], [-3.75, 9.38, 14.63], [1.25, 3.61, 8.16], [2.5, 2.87, 11.36], [1.25, 3.59, 11.35], [2.5, 2.89, 8.15], [1.25, 3.61, 14.59], [2.55, 2.9, 17.92], [1.29, 3.59, 17.96], [2.5, 2.89, 14.61], [0.0, 5.77, 8.15], [1.24, 5.03, 11.37], [-0.01, 5.76, 11.37], [1.25, 5.05, 8.15], [0.0, 5.77, 14.61], [1.28, 5.04, 17.94], [0.03, 5.74, 17.94], [1.25, 5.05, 14.62], [-1.25, 7.93, 8.13], [-0.01, 7.2, 11.4], [-1.26, 7.93, 11.38], [0.0, 7.21, 8.14], [-1.25, 7.93, 14.63], [0.02, 7.19, 17.9], [-1.23, 7.91, 17.89], [0.0, 7.21, 14.64], [-2.5, 10.1, 8.12], [-1.25, 9.37, 11.38], [-2.5, 10.1, 11.38], [-1.25, 9.38, 8.12], [-2.5, 10.1, 14.63], [-1.24, 9.36, 17.88], [-2.49, 10.08, 17.87], [-1.25, 9.38, 14.64], [-3.75, 12.26, 14.63], [-2.49, 11.53, 17.87], [-3.74, 12.25, 17.88], [-2.5, 11.54, 14.63], [-3.75, 12.26, 21.13], [-2.47, 11.54, 24.38], [-3.71, 12.27, 24.4], [-2.5, 11.54, 21.13], [2.5, 5.77, 8.12], [3.74, 5.03, 11.4], [2.49, 5.75, 11.4], [3.75, 5.05, 8.12], [2.5, 5.77, 14.65], [3.78, 5.05, 17.89], [2.52, 5.76, 17.9], [3.75, 5.05, 14.65], [1.25, 7.93, 8.1], [2.48, 7.19, 11.46], [1.24, 7.92, 11.45], [2.5, 7.21, 8.09], [1.25, 7.93, 14.67], [2.52, 7.21, 17.87], [1.26, 7.92, 17.88], [2.5, 7.21, 14.67], [0.0, 10.1, 8.11], [1.24, 9.36, 11.45], [0.0, 10.09, 11.39], [1.25, 9.38, 8.08], [0.0, 10.1, 14.65], [1.26, 9.37, 17.87], [0.01, 10.09, 17.87], [1.25, 9.38, 14.67], [-1.25, 12.26, 14.62], [0.0, 11.54, 17.87], [-1.25, 12.26, 17.87], [0.0, 11.54, 14.64], [-1.25, 12.26, 21.12], [0.02, 11.53, 24.37], [-1.23, 12.25, 24.37], [0.0, 11.54, 21.1], [-2.5, 14.43, 14.59], [-1.25, 13.7, 17.87], [-2.5, 14.41, 17.9], [-1.25, 13.71, 14.59], [-2.5, 14.43, 21.15], [-1.23, 13.7, 24.35], [-2.47, 14.42, 24.36], [-1.25, 13.7, 21.13], [3.75, 7.94, 8.03], [4.98, 7.2, 11.43], [3.73, 7.9, 11.55], [5.0, 7.21, 8.04], [3.75, 7.93, 14.68], [5.02, 7.21, 17.85], [3.76, 7.93, 17.85], [5.0, 7.21, 14.67], [2.5, 10.1, 8.03], [3.69, 9.33, 11.69], [2.49, 10.08, 11.53], [3.74, 9.37, 7.96], [2.5, 10.1, 14.68], [3.76, 9.38, 17.84], [2.5, 10.1, 17.85], [3.75, 9.38, 14.69], [1.25, 12.26, 14.64], [2.5, 11.55, 17.85], [1.25, 12.27, 17.86], [2.5, 11.54, 14.66], [1.25, 12.26, 21.08], [2.53, 11.52, 24.39], [1.27, 12.24, 24.36], [2.5, 11.54, 21.04], [0.0, 14.43, 14.58], [1.24, 13.72, 17.86], [-0.01, 14.45, 17.85], [1.25, 13.71, 14.61], [0.0, 14.42, 21.12], [1.28, 13.69, 24.33], [0.03, 14.41, 24.33], [1.25, 13.7, 21.09], [-1.25, 16.59, 14.51], [-0.02, 15.9, 17.83], [-1.27, 16.59, 17.79], [0.0, 15.87, 14.55], [-1.25, 16.59, 21.16], [0.02, 15.86, 24.33], [-1.23, 16.58, 24.33], [0.0, 15.87, 21.13], [4.99, 10.1, 7.98], [6.06, 9.36, 11.21], [5.27, 10.2, 10.37], [6.25, 9.37, 7.95], [5.0, 10.1, 14.69], [6.25, 9.37, 17.83], [5.0, 10.1, 17.83], [6.25, 9.38, 14.69], [3.75, 12.26, 14.67], [4.99, 11.55, 17.84], [3.74, 12.28, 17.84], [5.0, 11.54, 14.69], [3.75, 12.26, 21.01], [5.06, 11.45, 24.28], [3.79, 12.22, 24.28], [5.0, 11.54, 20.94], [2.5, 14.43, 14.61], [3.73, 13.73, 17.85], [2.47, 14.47, 17.86], [3.75, 13.7, 14.64], [2.5, 14.42, 21.08], [3.79, 13.65, 24.32], [2.53, 14.39, 24.33], [3.75, 13.7, 21.05], [1.25, 16.59, 14.56], [2.46, 15.92, 17.87], [1.2, 16.69, 17.87], [2.5, 15.87, 14.6], [1.25, 16.59, 21.13], [2.52, 15.84, 24.34], [1.27, 16.57, 24.33], [2.5, 15.87, 21.1]]}}, "run_times": ["r²SCAN+rVV10 relaxation of the crystal's own cell in VASP (4 atoms): 203 s on 16 vCPUs (Intel Xeon).", "r²SCAN relaxation in VASP (192 atoms): 272 s on 32 vCPUs (Intel Xeon).", "a leg of a r²SCAN trajectory in VASP, 10 runs (192 atoms): 580 to 3,645 s each on 32 vCPUs (AMD EPYC, Intel Xeon).", "r²SCAN relaxation after a trajectory, in VASP, 2 runs (192 atoms): 536 to 723 s each on 32 vCPUs (AMD EPYC, Intel Xeon).", "single points in VASP (r²SCAN, PBEsol, RPBE), 3 runs (192 atoms): 157 to 447 s each on 32 vCPUs (AMD EPYC).", "single point in VASP (r²SCAN), 7 runs (192 atoms): 199 to 555 s each on 32 vCPUs (AMD EPYC, Intel Xeon).", "single points in VASP (r²SCAN, HSE06), 3 runs (192 atoms): 586 to 1,501 s each on 32 vCPUs (AMD EPYC).", "r²SCAN single point in VASP, with Bader's charges by critic2 (192 atoms): 228 s on 32 vCPUs (AMD EPYC)."]}